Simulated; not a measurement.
{"formula": "Cd4Te3Se", "space_group": "P-43m", "property": "point defect", "of": {"defect": "F on Se's site"}, "method": {"name": "HSE06 supercell at one k-point, with the atoms held where r²SCAN+rVV10 left them after a search in PBEsol, and corrected for its size", "program": "VASP 6.6.1, with our DFT code for the band gap and the permittivities, and pydefect 0.10.1 for the correction", "known_error": "Twenty donors' levels were 0.13 eV from measured ones on average, but the eight deeper than 0.1 eV were 0.3 off and the worst 1.2."}, "notes": ["Charges from +1 to −1 were calculated, in a supercell of 48 atoms whose images lie 11.1 Å apart. There, at one mean-value k-point, away from Γ, VASP relaxed nine defect structures with PBEsol, and then, with r²SCAN+rVV10, the best at each charge that the defect held. A relaxation stops, often at its first step in the second functional, once it is predicted to gain under 4 meV more in the first or 8 meV in the second, and that gain is counted. One that runs out of steps may have up to 50 meV left. The size correction (after Kumagai and Oba) uses a static permittivity of 10.5.", "A DX centre isn't ruled out, since the search has missed that deep state of charge −1 in other such donors. Only the nearest neighbours are listed, so longer bonds may be left out.", "A shallow level's depth isn't the hybrid's own, since the model takes its mass and permittivity from the study in r²SCAN.", "The remaining notes are on the crystal's structure and ground state.", "Without spin–orbit coupling, a narrow gap in r²SCAN+rVV10 of a compound of Sb, Te, Hg or Tl can be too wide as well as too narrow.", "With spin–orbit coupling a gap in r²SCAN+rVV10 is usually too narrow, so it needn't be nearer the real one than the gap without."], "caution": "Some of these results are doubtful; see the notes after them.", "structure": {"cell": {"a": 6.414}, "sites": [["Cd", "4e", 0.2409, 0.2409, 0.2409], ["Te", "3c", 0, 0.5, 0.5], ["Se", "1a", 0, 0, 0]], "relaxed_in": "r²SCAN+rVV10", "starting_structure": "an ordered model of a disordered alloy, made by putting other elements into a structure from the Materials Project or the Crystallography Open Database and relaxing it with the learned potential PET-OMat"}, "values": {"host_band_gap_eV": 1.44, "stable_charges": [1, 0], "transition_levels": [{"charges": "+1/0", "above_valence_band_eV": 1.43, "below_conduction_band_eV": 0.01, "kind": "shallow donor"}]}, "ground_state": {"method": "r²SCAN+rVV10", "program": "our DFT code", "energy_above_hull_meV_per_atom": 11, "magnetic_order": "none"}, "notes_on_the_results": {"notes": ["VASP then ran HSE06 on three of the defect's structures and on the perfect cell, with the atoms held. Those are the states that were stable in r²SCAN or might become so, and the hybrid hasn't tested any other charge. The valence-band top is the perfect cell's highest level, moved by r²SCAN's step from its k-point to the true top, and the gap of 1.4 eV is HSE06's by our DFT code. These values leave out spin–orbit coupling, which narrows the ground state's gap by 0.23 eV.", "As the Fermi level rises through the gap, the defect's charge goes from +1 to 0. (+1/0) is shallow: no deeper state of its electron was found, and a hydrogen-like model with a calculated band mass of 0.11 free-electron masses binds it by roughly 0.014 eV. No negative state was found to be stable in the gap (though the crossing (+1/−1) lies only 0.02 eV inside the conduction band).", "Counting from the valence-band top, the study from r²SCAN+rVV10's energies, in the same gap, has (+1/−1) at 1.24 eV.", "At a charge of +1, it has 3 Cd at 2.37 to 2.42 Å, where Se had 4 Cd at 2.68 Å, and lies 0.7 Å off the site, and one Cd atom has moved 0.9 Å away from the defect's site.", "Another form of this crystal is 3 meV per atom lower, so this one may be unstable to a distortion that this supercell can't hold."]}, "run_times": {"this_property": ["Our DFT code, r²SCAN single point, 2 runs (8 atoms): 7 s (32 k-points) and 11 s (128 k-points) on 4 vCPUs (AMD EPYC).", "Our DFT code, r²SCAN single point with band energies, 3 runs (8 atoms): from 4 s (32 k-points, bands at 2 k-points) to 10 s (5×5×5 k-mesh, bands at 4 k-points) on 4 vCPUs (AMD EPYC), summing to 21 s.", "Our DFT code, HSE06 single point (8 atoms, 54 k-points): 25 s on 16 vCPUs (AMD EPYC).", "Our DFT code, r²SCAN DFPT Γ-point phonons, permittivity and Born charges with their ground state (8 atoms, 5×5×5 k-mesh, 7×7×7 k-mesh for the density and further k-points of its own for the field's response): 68 s on 16 vCPUs (AMD EPYC).", "pydefect, finite-size charge corrections, 10 runs: 2 to 3 s each on 4 vCPUs (AMD EPYC), summing to 21 s.", "Its runs, timed or not, include those on the perfect crystal, and the semilocal search for the defect's structures."]}}